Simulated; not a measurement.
{"formula": "SrCu2(BO3)2", "space_group": "I-42m", "property": "band gap and magnetic moments under pressure", "method": {"name": "r²SCAN, from cells of slightly less and more volume with the shape and atoms relaxed, at 0 K", "program": "dft", "known_error": "In our tests of r²SCAN on nine mostly stiff crystals without moments, the gap's dE/d ln V was on average 1.0 eV from the measured one and its dE/dP 7 meV per GPa, though a soft crystal's error per GPa can be many times that, and those tests say nothing of a magnet's slopes."}, "notes": ["The remaining notes are on the crystal's structure and ground state.", "A non-collinear magnetic order, of which none was calculated, may be lower.", "r²SCAN can choose the wrong magnetic order, or give one to a crystal that really has none."], "caution": "Some of these results are doubtful; see the notes after them.", "structure": {"cell": {"a": 8.999, "c": 6.68}, "sites": [["Sr", "4c", 0, 0.5, 0], ["Cu", "8i", 0.1148, 0.1148, 0.2232], ["B", "8i", 0.2042, 0.2042, 0.7582], ["O", "8i", 0.0982, 0.0982, 0.7872], ["O", "16j", 0.1462, 0.328, 0.2447]], "relaxed_in": "r²SCAN", "starting_structure": "a calculated one from the Materials Project"}, "values": {"gap_slope_with_pressure_meV_per_GPa": 9.1, "gap_slope_with_log_volume_eV": -0.56, "least_direct_gap_slope_with_log_volume_eV": -0.56, "log_moment_slope_with_log_volume": 0.03, "hydrostatic_bulk_modulus_GPa": 60.9}, "ground_state": {"method": "r²SCAN", "program": "dft", "energy_above_hull_meV_per_atom": 35, "band_gap_eV": 1.51, "magnetic_order": "antiferromagnetic"}, "notes_on_the_results": {"notes": ["With 2% less and more volume (steps of 0.02 in ln V), and the shape and atoms relaxed, in the same magnetic order, the pressure changes by +1.28 and −1.16 GPa, which is a bulk modulus of 60.9 GPa. Each 1% of volume changes a by 0.09% and c by 0.82%.", "The r²SCAN gap changes by +11 meV when squeezed and by −11 meV when stretched, so dE/d ln V is −0.56 eV and dE/dP is 9.1 meV per GPa.", "The gap stays direct, so the least direct gap has nearly the same slope.", "The integral of the spin density's size, which is 0.19 μB per atom, changes by −0.07% when squeezed and by +0.06% when stretched, so d ln m/d ln V is 0.03.", "A slope of under 1 eV in the volume is within the method's error, so even its sign is unsure.", "The remaining notes are on the crystal's structure and ground state.", "The crystal's relaxation began in space group I4cm with 22 atoms in the primitive cell, and didn't keep that symmetry.", "Without a U, the gap in r²SCAN of a compound with moments on an open d shell can be several times too narrow."]}, "run_times": {"this_property": ["r²SCAN relaxation in a fixed cell, 7 runs (44 atoms, 96 k-points, spin-polarised): from 79 s (1 step) to 3.4 min (6 steps) on 16 vCPUs (AMD EPYC), summing to 18 min.", "r²SCAN single point with band energies, 3 runs (44 atoms, 96 k-points, spin-polarised): from 1.8 min (bands at 35 k-points) to 3.1 min (bands at 52 k-points) on 16 vCPUs (AMD EPYC), summing to 7.0 min.", "Together these used 6.8 vCPU-hours."]}}